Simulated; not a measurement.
{"formula": "Cs3Mo4O4(PO4)3", "space_group": "P1", "property": "effective masses", "method": {"name": "r²SCAN+U without spin–orbit coupling or phonons, as the bare bands' conductivity masses, averaged over each edge's carriers at 300 K", "program": "Our DFT code and BoltzTraP2 26.3.1"}, "notes": ["A carrier's mass is the harmonic mean over directions.", "The distance to the next band is the least at one k-point, among the states within 0.1 eV of the edge.", "A density-of-states mass is that of one band with both spins which would hold as many carriers.", "The moments are held in their order, which a real crystal may have lost at 300 K. Another order, even of nearly the same energy, can halve or double a heavy mass.", "Values are capped at 50 mₑ. A heavier mass is only rough, and the interpolation's noise can make it far too light.", "These masses can depend strongly on the U, and with the same U two codes differed by a quarter in one of our tests. Real carriers in such a crystal may hop as small polarons, which are left out.", "Coordinates of k are in the reciprocal axes of the conventional cell.", "The remaining notes are on the crystal's structure and ground state.", "In r²SCAN+U, our DFT code puts Mo₂O₃, of which our lists have no measured sample, 0.2 eV per Mo below a mixture of Mo and MoO₂, with the metal at its fitted energy. VASP, whose U acts on other orbitals, puts it 0.1 eV above. So the energy of a reaction in which trivalent Mo changes its valence is unsure by a few tenths of an eV per Mo, which can bear on the energy above the hull.", "The gap in r²SCAN+U may be too narrow, but a U on Mo or W can also open a gap in a crystal that is really a metal.", "r²SCAN+U can choose the wrong magnetic order, or give one to a crystal that really has none.", "With a U, an order of the d orbitals can distort a crystal far more than it really does."], "caution": "Some of these results are doubtful; see the notes after them.", "values": {"electron_mass_mₑ": 9.6, "electron_masses_by_direction_mₑ": {"along a": 4.2, "normal to the ab plane": 15, "along b": "over 50"}, "electron_density_of_states_mass_mₑ": 5.6, "effective_density_of_conduction_states_at_300_K_per_cm3": 3.3e+20, "conduction_bottom_at": "zone-boundary point k = (−0.5, 0.5, 0.5)", "distance_to_the_next_conduction_band_of_its_spin_eV": 0.04, "distance_to_the_conduction_bottom_of_the_other_spin_eV": 1.16, "hole_mass_mₑ": 4.8, "hole_masses_by_direction_mₑ": {"along c": 2.1, "along b": 7.6, "normal to the bc plane": 43}, "hole_density_of_states_mass_mₑ": 3.6, "effective_density_of_valence_states_at_300_K_per_cm3": 1.7e+20, "valence_top_at": "Γ", "distance_to_the_next_valence_band_of_its_spin_eV": 0.01, "distance_to_the_valence_top_of_the_other_spin_eV": 0.31}, "structure": {"cell": {"a": 7.985, "b": 8.007, "c": 8.03, "alpha": 90.59, "beta": 91.02, "gamma": 91.09}, "sites": [["Cs", "1a", 0, 0, 0], ["Cs", "1a", 0.0137, 0.496, 0.4864], ["Cs", "1a", 0.5034, 0.9932, 0.4925], ["Mo", "1a", 0.371, 0.6316, 0.8709], ["Mo", "1a", 0.3743, 0.3668, 0.1326], ["Mo", "1a", 0.6385, 0.3639, 0.8665], ["Mo", "1a", 0.6432, 0.6349, 0.1415], ["P", "1a", 0.0066, 0.497, 0.9975], ["P", "1a", 0.5067, 0.9979, 0.0012], ["P", "1a", 0.5089, 0.498, 0.5038], ["O", "1a", 0.1074, 0.3793, 0.1092], ["O", "1a", 0.1162, 0.6027, 0.877], ["O", "1a", 0.3826, 0.6283, 0.1232], ["O", "1a", 0.3868, 0.0998, 0.1078], ["O", "1a", 0.3892, 0.3792, 0.8686], ["O", "1a", 0.3943, 0.6106, 0.6074], ["O", "1a", 0.3935, 0.884, 0.8834], ["O", "1a", 0.3948, 0.381, 0.3962], ["O", "1a", 0.6168, 0.1015, 0.8823], ["O", "1a", 0.6204, 0.3808, 0.6118], ["O", "1a", 0.6201, 0.6206, 0.8806], ["O", "1a", 0.6247, 0.9008, 0.1169], ["O", "1a", 0.6295, 0.6108, 0.4062], ["O", "1a", 0.6372, 0.3738, 0.1117], ["O", "1a", 0.8951, 0.3833, 0.8803], ["O", "1a", 0.9107, 0.6186, 0.1071]], "relaxed_in": "r²SCAN+U (U = 2.7 eV on Mo)", "starting_structure": "a calculated one from the Open Quantum Materials Database"}, "ground_state": {"method": "r²SCAN+U", "program": "our DFT code", "energy_above_hull_meV_per_atom": 21, "magnetic_order": "ferrimagnetic"}, "notes_on_the_results": {"notes": ["Electrons, whose edge lies at the zone-boundary point k = (−0.5, 0.5, 0.5): 4.23 mₑ along a, 15.2 normal to the ab plane and 87 along b, with a harmonic mean of 9.57. Their density-of-states mass, that of one band with both spins which would hold as many carriers as all their valleys do, is 5.60 mₑ. At the edge's own wavevector, the next band of its spin lies 0.07 eV higher. Among the states within 0.1 eV of the edge, that vertical distance falls to about 0.04 eV. The other spin's edge lies about 1.16 eV higher.", "The remaining notes are on the crystal's structure and ground state.", "The crystal's relaxation began in space group P-43m with 26 atoms in the primitive cell, and didn't keep that symmetry.", "Against the structure on which the magnetic orders were first compared, the lowest one's relaxation shifts atoms by up to 0.08 Å.", "A U works against bonds between atoms of Mo or W, and favours moments in their place. In this crystal, atoms of Mo or W have moments, and their polyhedra share edges or faces. Not all such neighbours really bond. But if these do, their moments, their couplings and the gap may be false, and a form with shorter bonds may be more stable. An oxide may also seem much more stable than it is: of 36 with such moments, the U lowered the energy above the hull in 28, and by over 100 meV per atom in 11."], "on_the_method": {"known_error": "We have no test on magnets or on bands as narrow as its electrons' and holes', whose masses depend strongly on the functional and the U, and whose real carriers often hop as small polarons."}}, "run_times": {"this_property": ["Our DFT code, r²SCAN+U single point with band energies, 5 runs (26 atoms, 90 k-points, spin-polarised): from 86 s (bands at 56 k-points) to 6.2 min (bands at 299 k-points) on 16 vCPUs, summing to 19 min.", "BoltzTraP2, band interpolation and Boltzmann transport (26 atoms, 9 bands, 501 irreducible k-points): 4 s on 4 vCPUs (AMD EPYC).", "Together these used 5.1 vCPU-hours."]}}